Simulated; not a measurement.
{"material": "AuIn₂ on InGaAs₂(001)", "family": "metallic compounds on III–V and II–VI semiconductors", "design": {"semiconductor": "InGaAs2", "face": "(001)", "contact": "AuIn2"}, "name": "AuIn₂ on InGaAs₂(001)", "semiconductor": "InGaAs2", "semiconductor_face": "(001)", "contact": "AuIn2", "contact_structure": "relaxed from COD 9009001", "contact_space_group": "Fm-3m", "spin": "none, so any magnetic order is left out", "terminating_element": null, "segregated_element": null, "method": "Periodic cells of alternating semiconductor and contact, each with two interfaces and its own orientation of the contact, which takes the strain. The learned potential PET-MAD chose each cell's endings and arrangement. Our DFT code then relaxed all but the semiconductor's middle in r²SCAN (PAW, 480 eV). A barrier joins r²SCAN's Fermi level to the bulk's HSE06 band edges through the electrostatic potential in that middle, with spin–orbit coupling in the valence edge. It and the interface energy are means of the cell's two interfaces. The interface energy is against the bulk semiconductor and the strained contact, whose strain energy is the learned potential's, at the chemical potentials given, which are in the middle of any range that is left free, and against the pure element for any added atoms. That with no reservoir has each cell at the potentials that favour it least, of those that the two crystals allow with the difference between the two mixed elements held as given. A relaxation has settled once its forces are under 0.12 eV/Å and the next step promises under 0.03 eV, or once they are under 0.35 eV/Å and two steps have gained under 0.03 eV.", "check_against_measurements": {"summary": "This method failed its comparison with measurements on such contacts. Against 47 published barriers of cleanly laid contacts on III–V crystals, nearly all pure metals and two on an antimony-covered face, it was 0.30 eV off (root mean square), and 0.19 eV too low on average. The difference between two contacts on one crystal was 0.22 eV off, which is worse than the 0.17 eV of predicting none, though the difference between two semiconductors under one metal did beat that. These compounds, the ordered alloys and interface energies are unchecked. So these values are this method's, and aren't known to be a real contact's.", "properties": {}}, "notes": ["with one cell, the barrier is that of the arrangement found, and another search could give a different one", "arsenic's chemical potential is against its layers as r²SCAN relaxed them, which lie much further apart than in grey arsenic", "every interface is clean and at 0 K; the search lets the outer 3 to 4 Å of each crystal mix, which for a reactive metal can take up most or all of the contact, as that may be only 11 Å thick", "the search is short and can miss the lowest arrangement, and the barriers have no image lowering or band bending", "the k-mesh is shifted to leave out the zone's centre, so states at a band's very edge aren't sampled; a negative barrier means that the Fermi level lies in the band, and its size is rough", "VASP supplied the band edges' small steps from the k-mesh to the true extrema, and the spin–orbit shift", "the two mixed elements' chemical potentials differ as the energies of formation of InAs and GaAs do, or as nearly as the contact allows", "InGaAs₂ is an ordered crystal, which stands for the alloy with equal parts"], "caution": "Some of these results are doubtful; see the notes after them.", "electron_barrier_eV": 0.1, "hole_barrier_eV": 0.42, "hse06_band_gap_eV": 0.52, "interface_energy_J_per_m2": 1.04, "interface_energy_with_no_reservoir_J_per_m2": 1.28, "values_are": "means over the cells", "cells_without_a_result": 0, "barrier_standard_error_eV": 0.14, "barrier_standard_error_is": "from the 0.14 eV by which such a contact's cells usually scatter", "chemical_potentials_against_the_elements_eV": {"In": -0.23, "Ga": -0.36, "As": -0.49, "Au": -0.47}, "cells": [{"contact_face": "(100)", "contact_strains_percent": [-0.1, -0.1], "area_angstrom2": 86.3, "formula": "As41Au16Ga20In64", "electron_barrier_eV": 0.1, "hole_barrier_eV": 0.42, "interface_energy_J_per_m2": 1.04, "k_mesh": [4, 4, 1], "largest_force_eV_per_angstrom": 0.073, "relaxation_settled": true, "thickest_mixed_layer_angstrom": 1.4, "contact_atoms": 55, "contact_atoms_over_3.6_angstrom_from_the_semiconductors": 33, "structure_from_the_learned_potential": {"lattice_angstrom": [[4.154, 8.308, 0.0], [-8.308, 4.154, 0.0], [2.834, -1.097, 41.569]], "species": ["In", "In", "In", "In", "In", "In", "In", "In", "Au", "Au", "Au", "Au", "In", "In", "In", "In", "In", "In", "In", "In", "As", "In", "In", "In", "In", "In", "As", "As", "As", "As", "As", "Ga", "Ga", "Ga", "Ga", "Ga", "As", "As", "As", "As", "As", "In", "In", "In", "In", "In", "As", "As", "As", "As", "As", "Ga", "Ga", "Ga", "Ga", "Ga", "As", "As", "As", "As", "As", "In", "In", "In", "In", "In", "As", "As", "As", "As", "As", "Ga", "Ga", "Ga", "Ga", "Ga", "As", "As", "As", "As", "As", "In", "In", "In", "In", "In", "As", "As", "As", "As", "As", "Ga", "Ga", "Ga", "Ga", "Ga", "As", "As", "As", "As", "As", "In", "In", "In", "In", "In", "In", "In", "Au", "Au", "Au", "In", "In", "In", "In", "In", "Au", "In", "In", "Au", "Au", "Au", "Au", "In", "In", "In", "In", "In", "In", "In", "In", "In", "In", "In", "In", "In", "In", "Au", "Au", "Au", "Au"], "cartesian_positions_angstrom": [[0.623, 9.164, -16.45], [-3.504, 11.271, -16.15], [1.515, 6.0, -16.044], [-0.48, 2.012, -16.122], [-2.474, 8.083, -16.118], [-4.61, 4.029, -16.194], [-1.508, 5.031, -16.023], [-5.696, 7.025, -15.888], [2.621, 8.158, -14.678], [-1.366, 10.091, -14.624], [0.548, 3.979, -14.234], [-3.468, 6.238, -14.295], [-3.883, 10.65, -13.154], [-4.452, 3.92, -13.11], [1.132, 6.424, -12.862], [-0.268, 1.638, -12.892], [0.749, 9.349, -12.854], [-5.359, 7.798, -12.718], [-1.597, 4.814, -12.621], [-2.108, 8.12, -12.502], [-6.59, 4.25, -11.613], [-2.078, 2.507, -10.52], [2.09, 5.711, -10.277], [-2.121, 10.169, -10.247], [-6.223, 6.583, -10.163], [-2.031, 6.111, -10.114], [-4.096, 2.107, -8.774], [-0.09, 2.164, -8.715], [-4.194, 10.328, -8.661], [-4.147, 6.219, -8.606], [0.077, 6.227, -8.61], [-4.182, 4.115, -7.288], [-4.129, 8.305, -7.235], [-0.017, 0.032, -7.357], [-0.033, 4.158, -7.235], [0.071, 8.354, -7.318], [-6.261, 4.149, -5.954], [2.075, 4.144, -5.91], [2.108, 8.318, -5.934], [-2.114, 4.151, -5.908], [-2.026, 8.318, -5.936], [-2.077, 10.385, -4.323], [-6.231, 6.231, -4.323], [2.077, 6.231, -4.323], [-2.077, 2.077, -4.323], [-2.077, 6.231, -4.323], [-4.154, 2.077, -2.726], [-4.154, 6.231, -2.726], [-4.154, 10.385, -2.726], [0.0, 2.077, -2.726], [0.0, 6.231, -2.726], [-4.154, 4.154, -1.363], [-4.154, 8.308, -1.363], [0.0, 0.0, -1.363], [0.0, 4.154, -1.363], [0.0, 8.308, -1.363], [-6.231, 4.154, 0.0], [2.077, 4.154, 0.0], [2.077, 8.308, 0.0], [-2.077, 4.154, 0.0], [-2.077, 8.308, 0.0], [-2.077, 10.385, 1.597], [-6.231, 6.231, 1.597], [2.077, 6.231, 1.597], [-2.077, 2.077, 1.597], [-2.077, 6.231, 1.597], [-4.154, 2.077, 3.195], [-4.154, 6.231, 3.195], [-4.154, 10.385, 3.195], [0.0, 2.077, 3.195], [0.0, 6.231, 3.195], [-4.154, 4.154, 4.557], [-4.154, 8.308, 4.557], [0.0, 0.0, 4.557], [0.0, 4.154, 4.557], [0.0, 8.308, 4.557], [-6.233, 4.154, 5.932], [2.077, 4.143, 5.922], [2.079, 8.3, 5.931], [-2.076, 4.158, 5.925], [-2.072, 8.31, 5.927], [-2.066, 6.236, 7.52], [-6.241, 6.23, 7.526], [-2.073, 2.08, 7.516], [2.072, 6.216, 7.519], [-2.076, 10.384, 7.533], [-4.15, 6.239, 9.108], [0.005, 6.205, 9.138], [-0.008, 2.09, 9.141], [-4.166, 10.383, 9.126], [-4.142, 2.072, 9.126], [-8.332, 4.159, 10.475], [0.014, 8.287, 10.474], [-4.107, 4.169, 10.461], [-4.183, 8.302, 10.485], [-0.003, 4.148, 10.546], [-6.2, 4.22, 11.775], [2.07, 8.305, 11.885], [-2.09, 8.208, 11.815], [-2.083, 4.172, 11.94], [-6.229, 8.279, 11.94], [-2.027, 10.38, 13.213], [-2.067, 2.074, 13.544], [2.005, 6.228, 13.54], [-6.186, 6.173, 13.558], [-2.161, 6.252, 13.604], [-3.879, 11.127, 15.259], [-0.247, 9.73, 15.412], [-0.044, 1.462, 15.272], [0.018, 6.903, 15.298], [-4.239, 6.143, 15.447], [0.076, 4.157, 15.65], [-5.273, 8.6, 16.369], [-2.289, 7.717, 16.679], [2.144, 8.192, 16.755], [-3.061, 3.881, 16.496], [-2.183, 10.511, 17.417], [-6.322, 5.058, 17.037], [1.527, 5.147, 18.946], [0.772, 10.005, 18.306], [-4.753, 11.215, 18.873], [-1.111, 5.339, 17.908], [-6.408, 6.488, 19.431], [-0.877, 2.759, 19.098], [-3.371, 8.937, 19.5], [-3.561, 5.948, 19.2], [-5.153, 3.532, 19.594], [-1.597, 3.377, 22.168], [-5.864, 5.145, 22.078], [0.086, 6.655, 22.185], [-3.921, 8.952, 22.324], [-0.484, 7.613, 19.367], [-1.168, 10.154, 22.33], [1.384, 9.204, 21.052], [-2.883, 6.129, 22.177], [1.427, 3.896, 21.842], [3.992, 7.842, 21.57], [2.324, 5.926, 23.729], [-1.81, 7.961, 24.048], [0.336, 1.964, 23.727], [-3.914, 3.998, 23.806]]}, "structure_relaxed_in_r2scan": {"lattice_angstrom": [[4.154, 8.308, 0.0], [-8.308, 4.154, 0.0], [2.901, -1.12, 41.663]], "species": ["In", "In", "In", "In", "In", "In", "In", "In", "Au", "Au", "Au", "Au", "In", "In", "In", "In", "In", "In", "In", "In", "As", "In", "In", "In", "In", "In", "As", "As", "As", "As", "As", "Ga", "Ga", "Ga", "Ga", "Ga", "As", "As", "As", "As", "As", "In", "In", "In", "In", "In", "As", "As", "As", "As", "As", "Ga", "Ga", "Ga", "Ga", "Ga", "As", "As", "As", "As", "As", "In", "In", "In", "In", "In", "As", "As", "As", "As", "As", "Ga", "Ga", "Ga", "Ga", "Ga", "As", "As", "As", "As", "As", "In", "In", "In", "In", "In", "As", "As", "As", "As", "As", "Ga", "Ga", "Ga", "Ga", "Ga", "As", "As", "As", "As", "As", "In", "In", "In", "In", "In", "In", "In", "Au", "Au", "Au", "In", "In", "In", "In", "In", "Au", "In", "In", "Au", "Au", "Au", "Au", "In", "In", "In", "In", "In", "In", "In", "In", "In", "In", "In", "In", "In", "In", "Au", "Au", "Au", "Au"], "cartesian_positions_angstrom": [[0.587, 9.147, -16.281], [-3.495, 11.315, -16.157], [1.61, 5.98, -16.105], [-0.515, 1.985, -16.145], [-2.423, 8.038, -16.128], [-4.608, 4.062, -16.198], [-1.484, 5.006, -16.149], [-5.64, 7.091, -15.979], [2.627, 8.145, -14.63], [-1.433, 10.155, -14.598], [0.548, 3.965, -14.338], [-3.453, 6.144, -14.356], [-3.901, 10.656, -13.104], [-4.461, 3.915, -13.059], [1.146, 6.365, -12.903], [-0.22, 1.656, -12.919], [0.682, 9.281, -12.836], [-5.374, 7.706, -12.799], [-1.577, 4.732, -12.646], [-2.163, 8.092, -12.589], [-6.586, 4.299, -11.549], [-2.07, 2.391, -10.512], [2.074, 5.643, -10.268], [-2.123, 10.171, -10.245], [-6.218, 6.633, -10.13], [-1.994, 6.184, -10.189], [-4.093, 2.086, -8.747], [-0.085, 2.149, -8.679], [-4.203, 10.331, -8.65], [-4.11, 6.223, -8.62], [0.074, 6.222, -8.596], [-4.182, 4.121, -7.304], [-4.122, 8.296, -7.241], [-0.021, 0.021, -7.347], [-0.049, 4.157, -7.23], [0.07, 8.344, -7.308], [-6.259, 4.151, -5.951], [2.075, 4.145, -5.914], [2.105, 8.315, -5.918], [-2.125, 4.151, -5.902], [-2.023, 8.316, -5.929], [-2.077, 10.385, -4.323], [-6.231, 6.231, -4.323], [2.077, 6.231, -4.323], [-2.077, 2.077, -4.323], [-2.077, 6.231, -4.323], [-4.154, 2.077, -2.726], [-4.154, 6.231, -2.726], [-4.154, 10.385, -2.726], [0.0, 2.077, -2.726], [0.0, 6.231, -2.726], [-4.154, 4.154, -1.363], [-4.154, 8.308, -1.363], [0.0, 0.0, -1.363], [0.0, 4.154, -1.363], [0.0, 8.308, -1.363], [-6.231, 4.154, 0.0], [2.077, 4.154, 0.0], [2.077, 8.308, 0.0], [-2.077, 4.154, 0.0], [-2.077, 8.308, 0.0], [-2.077, 10.385, 1.597], [-6.231, 6.231, 1.597], [2.077, 6.231, 1.597], [-2.077, 2.077, 1.597], [-2.077, 6.231, 1.597], [-4.154, 2.077, 3.195], [-4.154, 6.231, 3.195], [-4.154, 10.385, 3.195], [0.0, 2.077, 3.195], [0.0, 6.231, 3.195], [-4.154, 4.154, 4.557], [-4.154, 8.308, 4.557], [0.0, 0.0, 4.557], [0.0, 4.154, 4.557], [0.0, 8.308, 4.557], [-6.236, 4.146, 5.918], [2.078, 4.147, 5.914], [2.077, 8.306, 5.918], [-2.078, 4.159, 5.913], [-2.072, 8.316, 5.918], [-2.058, 6.238, 7.511], [-6.24, 6.222, 7.514], [-2.079, 2.082, 7.508], [2.071, 6.222, 7.511], [-2.082, 10.386, 7.531], [-4.145, 6.232, 9.084], [0.008, 6.2, 9.125], [-0.009, 2.104, 9.11], [-4.172, 10.372, 9.119], [-4.148, 2.083, 9.113], [-8.336, 4.169, 10.438], [0.011, 8.293, 10.445], [-4.088, 4.173, 10.463], [-4.205, 8.283, 10.474], [-0.001, 4.146, 10.546], [-6.209, 4.243, 11.725], [2.063, 8.343, 11.826], [-2.099, 8.214, 11.768], [-2.068, 4.151, 11.931], [-6.238, 8.231, 11.933], [-2.125, 10.395, 13.154], [-2.035, 2.054, 13.58], [2.073, 6.244, 13.437], [-6.269, 6.114, 13.623], [-2.148, 6.257, 13.574], [-3.979, 11.323, 15.102], [-0.332, 9.784, 15.318], [-0.124, 1.618, 15.492], [0.07, 6.997, 15.191], [-4.181, 6.131, 15.411], [0.31, 4.306, 15.716], [-5.05, 8.694, 16.417], [-2.183, 7.596, 16.735], [2.084, 8.241, 16.94], [-3.11, 3.819, 16.602], [-2.652, 10.494, 17.341], [-6.207, 5.089, 17.055], [1.494, 5.255, 19.031], [0.025, 9.94, 18.164], [-4.86, 11.521, 19.35], [-1.114, 5.194, 18.009], [-6.143, 6.61, 19.598], [-0.403, 2.406, 18.43], [-3.769, 8.808, 19.434], [-3.543, 5.642, 19.382], [-6.111, 3.395, 19.815], [-1.631, 3.172, 22.218], [-5.786, 5.23, 22.22], [0.445, 7.034, 22.249], [-3.654, 8.96, 22.342], [-0.809, 7.577, 19.582], [-0.687, 10.238, 22.276], [1.684, 9.428, 20.28], [-2.62, 6.022, 22.277], [1.331, 3.956, 21.973], [3.714, 7.907, 22.143], [2.51, 5.862, 23.801], [-1.588, 8.022, 24.047], [0.297, 1.857, 23.814], [-3.837, 4.032, 23.916]]}}], "notes_on_the_results": {"notes": ["at electron barriers under 0.17 eV the Fermi level is inside r²SCAN's own conduction band, whose electrons may hold the barrier up", "the search could add or remove atoms at the chemical potentials given, as if from a reservoir, and the interface energy includes what that gained; had the two crystals been their only source, with pure elements left over or the alloy's proportions shifted, the same cells would give 1.28 J/m², or less if those elements reacted in turn", "along (001) this ordered alloy is a stack of pure planes, and the search tried only three of each face's four endings, so which parent compound's layer meets the contact, and a surplus of up to a plane, may come from that limit or from only a slight preference", "the calculated gap is 0.2 to 0.4 eV narrower than the measured one"]}, "run_times": ["structure search with the learned potential PET-MAD (141 atoms): 542 s on 16 vCPUs (AMD EPYC).", "r²SCAN relaxation in our DFT code (141 atoms): 449 s on 16 vCPUs (AMD EPYC).", "r²SCAN single point in our DFT code (141 atoms): 526 s on 60 vCPUs (AMD EPYC)."]}